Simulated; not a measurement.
{"material": "amorphous Si₆₀B₃₄P₆ oxide", "family": "silicate glasses and oxynitrides", "design": {"base": "Si", "second": "B", "second_percent": 34, "third": "P", "third_percent": 6, "fourth": null, "fourth_percent": 0, "nitrogen": 0}, "nominal_atomic_percent": {"B": 11.89, "O": 65.03, "P": 2.1, "Si": 20.98}, "method": "The learned potential PET-MAD-S 1.6 cooled 6 melts of about 100 atoms (starting temperature 4300 to 4500 K) at 120 K/ps, with its pressure corrected to DFT's, to 45% of their starting temperature, and then to 300 K in a few ps. r²SCAN+rVV10 then relaxed each glass's atoms and volume at 0 K. Springs kept the hot anions from pairing. So fast a quench leaves more disorder than a real glass has, and the composition may really crystallise or unmix. VASP then calculated the cells in r²SCAN+rVV10 at one k-point, without spin. A cell counts as relaxed if no force is over 0.15 eV/Å. A learned potential proposes how the ions follow a strain or a field, and directions in which it slides are pinned. That can leave one cell's modulus a fifth too high. The moduli are Voigt's averages, an upper bound. Neighbours are counted within 1.32 times the cation's usual distance to its three nearest anions, and their means are over the cations. The mean bond length averages each kind of bond's median. The formation energy is from the elements' crystals and molecules, whose runs had their own cutoff and k-meshes, with no correction. The electrons' responses are plain r²SCAN's. The spectrum is of independent electrons on a finer mesh, with the empty bands raised by HSE06's shift. Tauc's line is fitted where α is 30,000 to 200,000 per cm, and no gap is given where it ends well below the cells' lowest transitions. The index is at 633 nm, from ε∞ in a finite field, with that spectrum's dispersion.", "check_against_measurements": {"summary": "Against measurements on dense films and bulk glasses of oxides and oxynitrides, this method's mean error, and its root-mean-square error in a change, were: density 1% low and 5% (45 cases); Young's modulus 18% low and 21% (29 cases); index 1% high and 3% (34 cases); dielectric constant κ 3% low and 37% (76 cases); Tauc gap 13% low and 23% (31 cases, and 1 with no value). Over amorphous materials of all sorts, they were 1% high and 2% for 50 bond lengths, and 1% high and 13% for 53 coordination numbers. No formation energy or thermal conductivity was compared.", "properties": {"density": {"bar": "met", "least_change_taken_as_resolved": "12%"}, "Young's modulus": {"bar": "missed, with an error in a change of 21% (23% among films), against a bar of 11% and 64% for predicting no change", "least_change_taken_as_resolved": "26%"}, "refractive index": {"bar": "missed, with an error in a change of 4.1% among films, against a bar of 3.5% and 19% for predicting no change", "least_change_taken_as_resolved": "7%"}, "dielectric constant κ": {"bar": "missed, with an error in a change of 37% (45% among films), against a bar of 15% and 90% for predicting no change", "least_change_taken_as_resolved": "45%"}, "Tauc gap": {"bar": "missed, with an error in a change of 23%, against a bar of 9% and 39% for predicting no change", "least_change_taken_as_resolved": "26%"}, "mean bond length": {"bar": "missed, with an error in a change of 2.7% among films, against a bar of 2% and 22% for predicting no change", "least_change_taken_as_resolved": "4%"}, "mean coordination number": {"bar": "missed, with an error in a change of 13% (15% among films), against a bar of 10% and 69% for predicting no change", "least_change_taken_as_resolved": "17%"}}}, "density_g_per_cm3": {"mean": 2.109, "standard_error": 0.028, "cells": 6}, "youngs_modulus_gpa": {"mean": 42.805, "standard_error": 4.112, "cells": 5}, "refractive_index": {"mean": 1.458, "standard_error": 0.008, "cells": 4}, "static_dielectric_constant": {"mean": 3.645, "standard_error": 0.076, "cells": 4}, "tauc_gap_ev": {"mean": 8.139, "standard_error": 0.094, "cells": 4}, "mean_coordination": {"mean": 3.671, "standard_error": 0.012, "cells": 6}, "mean_bond_length_angstrom": {"mean": 1.543, "standard_error": 0.001, "cells": 6}, "formation_energy_ev_per_atom": {"mean": -2.787, "standard_error": 0.005, "cells": 6}, "reuss_lower_bound_on_youngs_modulus_gpa": 32.745, "neighbours": {"B": {"O": {"number": 3.028, "median_distance_angstrom": 1.366}}, "O": {"B": {"number": 0.559, "median_distance_angstrom": 1.366}, "P": {"number": 0.123, "median_distance_angstrom": 1.559}, "Si": {"number": 1.295, "median_distance_angstrom": 1.619}}, "P": {"O": {"number": 4.0, "median_distance_angstrom": 1.559}}, "Si": {"O": {"number": 4.008, "median_distance_angstrom": 1.619}}}, "spectrum": {"note": "Near and below the gap it includes the defect states that so fast a quench leaves.", "photon_energy_ev": [7.1, 7.6, 8.1, 8.6, 9.1, 9.6, 10.1, 10.6, 11.1], "epsilon_2": [0.002, 0.012, 0.03, 0.103, 0.31, 0.773, 1.18, 1.463, 1.65]}, "notes_on_the_results": {"remarks": ["Cell 5 gave no elastic constants. They came out unstable, which this method's noise can cause.", "HSE06's highest filled and lowest empty levels at Γ, which may be a defect's, lie 7.01, 6.84, 6.89, 6.91 eV apart in the cells. It puts the six levels on each side of the gap 1.12 eV further apart, on average, than r²SCAN does.", "Tauc's line is fitted to the cells' mean r²SCAN spectrum of independent electrons, raised by that much, where α is 30,000 to 200,000 cm⁻¹. α first reaches 10,000 cm⁻¹ at 8.30 eV and 100,000 cm⁻¹ at 9.25 eV.", "The cells' own indices are 1.470, 1.473, 1.440, 1.450, and those cells' mean density is 2.092 g/cm³."]}, "run_times": ["melt and quench on the learned potential PET-MAD-S 1.6 (with VASP's single points, to correct its pressure), 6 runs (100 atoms): 6,182 to 6,832 s each on 4 vCPUs (AMD EPYC).", "r²SCAN+rVV10 relaxation in VASP, 6 runs (100 atoms): 322 to 499 s each on 16 vCPUs (AMD EPYC).", "r²SCAN response to a field in VASP, 4 runs (100 atoms): 1,145 to 1,957 s each on 16 vCPUs (AMD EPYC).", "r²SCAN+rVV10 force constants in VASP, 4 runs (100 atoms): 350 to 1,058 s each on 16 vCPUs (AMD EPYC, Intel Xeon).", "r²SCAN+rVV10 elastic constants in VASP, 5 runs (100 atoms): 1,017 to 1,250 s each on 16 vCPUs (AMD EPYC).", "HSE06 levels in VASP, 4 runs (100 atoms): 109 to 164 s each on 16 vCPUs (AMD EPYC, Intel Xeon).", "r²SCAN optical spectrum in VASP, 4 runs (100 atoms): 325 to 1,062 s each on 16 vCPUs (AMD EPYC, Intel Xeon).", "r²SCAN response to a field in VASP (again, by damped steps, as the Born charges had missed their sum rule), 3 runs (100 atoms): 1,263 to 2,588 s each on 16 vCPUs (AMD EPYC, Intel Xeon).", "r²SCAN+rVV10 elastic constants in VASP, with no result: 1,216 s on 16 vCPUs (AMD EPYC)."]}